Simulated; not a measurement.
{"material": "amorphous SiO₂/largely crystalline HfO₂ with an oxide layer of 50% Sc and 50% Ta, at 10.9×10¹⁴ cations/cm²", "family": "thinner and thicker dipole layers between amorphous silica and largely crystalline hafnia", "design": {"dopant": "Ta", "codopant": "Sc", "share": 50, "cations": 12}, "added_cations_1e14_per_cm2": {"Sc": 5.44, "Ta": 5.44}, "method": "Learned potentials made this structure. NEP89 quenched the two films, and PET-MAD relaxed them, and then, with every mass set to 25 u, melted the middle of the stack at 5000 K, held it at 3200 K for 4.5 ps, cooled it to 1400 K in 9 ps and then to 100 K, and relaxed it. r²SCAN at 500 eV (PAW, Γ point, dipole correction) then relaxed it for up to 12 steps, towards 0.12 eV/Å. Atoms tagged 0 stayed where the potentials put them, and those tagged 2 moved as one body. The undoped stacks' and crystalline oxides' values were calculated beforehand in the DFT code, with the same PAW files. A threshold shift is the vacuum step of a blank, which is the same stack with a layer of HfO₂, less this stack's. The blank's layer has as many cations as this one. What HSE06 adds to the blank is taken from a blank with eight. No cell was tested for whether bonds still join the silica to the hafnia.", "check_against_measurements": "At this dose the method failed its check. With La, Al and Y, mean shifts from the blank were 0.37 V off, where predicting no shift gives 0.29, though the three came out in the measured order. From the stack with no layer, which wasn't the check's zero, they were 0.20 V off. The measured values were interpolated or scaled from other doses, and the other elements and quantities are unchecked at this one. Measured with Sc alone, in other stacks: −0.05 V for a whole film of its oxide, with fixed charge taken out (Adachi et al., ECS Transactions 11(4), 157, 2007). Measured with Ta alone, in other stacks: about +0.1 V from a cap of unknown dose (Sato et al., VLSI Symposium 2008).", "limits": "There is no silicon channel, gate metal or fixed charge, and the layer was put at the interface by hand. The potentials have no explicit long-range electrostatics. PET-MAD's energies favour large dipoles more than r²SCAN's do, so it probably exaggerates differences between layers. The slab's free faces can set its gap. The melt's height is fixed by an assumed volume for each oxide, which the added thickness mostly repeats.", "note": "This is one small glass. Its step scatters from glass to glass by 0.6 to 1.2 V, depending on the layer, so only the mean of many is a prediction. A state's shares are as the DFT code divides it among the atoms, and another division would give other shares.", "zero_of_the_shifts": "The blank only adds HfO₂ to HfO₂, which should shift nothing, yet its vacuum step lies 0.41 ± 0.05 V from that of the stack with no layer, for an unknown cause. So the zero of these shifts is unsure by about that much, and those from the blank were mostly more negative than the measured ones. This layer's mean shift is negative from the blank and positive from the stack with no layer, so the calculation doesn't show which way it moves a threshold.", "threshold_shift_of_all_cells_V": {"mean": -0.111, "standard_error": 0.075, "cells": 128, "mean_from_the_stack_with_no_layer": 0.299}, "r2SCAN": {"vacuum_step_hafnia_less_silica_eV": -1.375, "slab_gap_eV": 4.117, "highest_filled_state_shares": {"O": 0.95, "Si": 0.0, "Hf": 0.03, "Ta": 0.01, "Sc": 0.01}, "lowest_empty_state_shares": {"O": 0.33, "Si": 0.01, "Hf": 0.07, "Ta": 0.49, "Sc": 0.11}, "threshold_shift_V": -0.024, "largest_force_left_eV_per_angstrom": 0.561, "dopants": {"Sc": {"effective_coordination_number": 4.82, "oxygen_bond_angstrom": 2.07, "share_of_its_oxygens_on_Si": 0.37, "share_of_its_oxygens_on_Hf": 0.52}, "Ta": {"effective_coordination_number": 4.93, "oxygen_bond_angstrom": 1.938, "share_of_its_oxygens_on_Si": 0.18, "share_of_its_oxygens_on_Hf": 0.54}}, "Si_O_Si_bridges": 41, "oxygens_on_one_Si": 14, "O_O_bonds": 0}, "structure_from_the_learned_potentials": {"cell_angstrom": [10.5, 10.5, 30.0], "elements": "O Si O O O Si Si Si Si O O Si O O Si O O Si O O O Si O O O O O Si Si Si O O O O O Si O Si O Si O O O Si Si O O O Si Si O O Si O Si O O O O O O Si O O Si O O O O O O Si Hf O O Hf O Hf O Hf O O Hf O Hf O O O O O Hf Hf Hf O O Hf O O O Hf O Hf O Hf O O O O Hf Hf Hf Hf O Hf O O O Hf O O O O O Hf O Hf O O O O Hf O O O O Hf O O O O O Hf O O O Ta Ta O Sc Sc Ta O Sc O Sc O O O O Sc O O O Ta O O Ta O O Sc O Ta O O O O O O O O", "tags": "000101101000011110101101111000110100010111000001100111101000011001010111222211211122221111112221221122221111221112222112212122111112211121222211111111111111111111111111111111111111", "positions_angstrom": [[9.705, 2.914, 5.082], [5.353, 4.503, 6.493], [2.316, 9.972, 5.607], [5.974, 3.989, 10.424], [0.91, 6.389, 7.423], [10.389, 6.537, 10.822], [7.408, 1.9, 12.146], [0.956, 6.766, 5.823], [2.458, 5.696, 14.002], [6.154, 0.969, 7.688], [7.594, 1.298, 5.52], [10.492, 2.656, 8.232], [0.578, 3.699, 7.137], [7.674, 8.981, 9.755], [4.943, 2.758, 10.719], [1.113, 7.016, 9.825], [2.124, 9.958, 9.993], [9.18, 1.547, 5.859], [3.437, 0.92, 11.678], [6.654, 5.392, 6.114], [0.452, 2.532, 11.743], [3.518, 10.053, 10.875], [1.204, 1.643, 8.61], [7.232, 1.292, 16.938], [7.268, 1.56, 13.752], [5.827, 2.011, 11.825], [10.268, 5.008, 11.279], [7.882, 5.614, 7.119], [3.874, 9.891, 6.143], [2.011, 6.292, 8.608], [0.007, 7.389, 12.176], [6.414, 6.464, 9.68], [5.508, 2.968, 5.976], [4.196, 6.18, 11.589], [10.183, 0.298, 5.509], [0.75, 9.684, 6.072], [4.953, 0.424, 5.441], [7.712, 7.412, 9.354], [9.308, 1.839, 7.457], [3.129, 5.044, 11.215], [10.056, 10.191, 10.037], [3.617, 3.469, 11.354], [0.666, 5.363, 5.0], [6.073, 1.426, 6.123], [3.725, 6.947, 6.306], [9.153, 5.271, 6.274], [5.13, 4.514, 8.114], [2.566, 5.098, 9.65], [9.832, 3.466, 11.133], [10.303, 4.247, 5.816], [4.221, 5.457, 5.848], [9.784, 3.256, 9.521], [0.891, 0.034, 9.102], [7.942, 0.77, 11.124], [6.303, 4.905, 9.18], [3.804, 10.355, 7.708], [8.378, 3.179, 11.858], [2.442, 7.147, 5.37], [4.506, 8.368, 6.069], [0.769, 9.697, 7.706], [0.193, 8.203, 5.606], [8.619, 9.847, 10.808], [7.906, 8.593, 15.497], [7.91, 7.113, 7.77], [4.909, 0.551, 8.657], [3.462, 8.825, 11.951], [7.689, 4.542, 8.34], [4.552, 1.973, 9.363], [3.37, 6.848, 7.902], [4.862, 10.005, 9.926], [8.991, 6.832, 10.104], [0.326, 10.415, 14.579], [1.046, 6.662, 24.561], [1.037, 2.66, 22.993], [1.045, 5.185, 23.177], [4.544, 1.408, 24.574], [9.839, 9.078, 21.306], [9.14, 1.797, 16.977], [2.795, 5.511, 24.993], [0.91, 2.591, 20.866], [6.326, 6.527, 21.26], [9.925, 3.902, 17.156], [6.293, 4.071, 23.467], [6.295, 0.259, 25.0], [1.042, 1.404, 24.573], [8.041, 10.438, 23.179], [4.112, 0.921, 19.919], [2.726, 9.048, 21.257], [0.888, 9.04, 19.33], [9.64, 6.599, 20.653], [6.348, 5.336, 19.648], [4.816, 2.541, 20.838], [8.044, 6.66, 24.564], [4.54, 7.908, 22.986], [1.044, 10.44, 23.172], [9.964, 5.195, 19.172], [2.792, 2.701, 24.948], [8.039, 2.661, 22.988], [2.141, 4.987, 12.548], [4.596, 7.47, 13.135], [6.296, 7.951, 24.941], [8.043, 1.409, 24.572], [4.544, 10.436, 23.185], [2.794, 4.069, 23.472], [9.876, 3.897, 21.252], [9.592, 10.26, 17.741], [2.812, 3.525, 21.198], [8.111, 9.542, 19.575], [6.293, 9.323, 23.469], [9.793, 9.325, 23.458], [2.769, 10.033, 19.386], [2.906, 5.054, 19.575], [6.573, 1.448, 20.466], [4.544, 6.656, 24.568], [2.787, 7.954, 24.939], [9.786, 2.705, 24.95], [8.039, 7.911, 22.979], [1.005, 7.612, 20.816], [1.086, 3.828, 19.223], [9.795, 5.516, 24.991], [4.543, 5.184, 23.178], [1.268, 0.948, 19.765], [9.794, 7.956, 24.929], [4.505, 7.612, 20.92], [4.54, 2.657, 22.988], [2.792, 9.322, 23.464], [4.553, 6.272, 19.386], [9.197, 1.823, 19.041], [1.229, 6.304, 19.213], [7.391, 7.109, 19.058], [7.965, 7.873, 20.85], [9.795, 0.261, 24.989], [6.294, 5.509, 24.992], [3.337, 9.994, 17.364], [6.208, 9.095, 21.313], [8.186, 2.648, 20.754], [2.789, 0.259, 24.992], [6.421, 3.86, 21.341], [8.043, 5.188, 23.176], [1.046, 7.91, 22.975], [6.29, 2.702, 24.942], [9.792, 4.073, 23.472], [4.514, 7.225, 16.874], [3.102, 4.846, 17.522], [2.767, 6.454, 21.167], [2.942, 1.069, 15.882], [8.439, 5.127, 16.247], [8.588, 9.106, 12.259], [1.35, 8.652, 12.756], [8.192, 8.538, 17.582], [9.938, 10.454, 19.693], [2.684, 2.19, 14.464], [4.685, 5.283, 16.324], [1.702, 10.222, 15.47], [1.497, 3.968, 16.819], [9.725, 1.245, 21.254], [6.641, 7.496, 13.251], [4.107, 5.752, 14.373], [4.698, 8.806, 14.715], [2.098, 2.011, 12.544], [4.462, 8.882, 19.366], [6.725, 5.395, 16.919], [4.887, 0.778, 15.721], [8.404, 7.932, 13.864], [8.088, 4.247, 19.359], [2.106, 2.094, 17.151], [6.404, 2.017, 15.401], [9.301, 6.328, 17.516], [4.782, 3.836, 19.378], [6.04, 10.187, 19.576], [2.39, 7.315, 13.773], [4.784, 8.969, 16.566], [9.955, 1.057, 15.296], [1.606, 4.984, 15.138], [10.254, 8.904, 14.336], [6.35, 9.382, 17.572], [8.049, 3.275, 15.707], [5.308, 3.452, 15.589], [0.999, 0.201, 13.104], [8.709, 6.121, 14.661]]}, "structure_after_r2SCAN": {"cell_angstrom": [10.5, 10.5, 30.0], "elements": "O Si O O O Si Si Si Si O O Si O O Si O O Si O O O Si O O O O O Si Si Si O O O O O Si O Si O Si O O O Si Si O O O Si Si O O Si O Si O O O O O O Si O O Si O O O O O O Si Hf O O Hf O Hf O Hf O O Hf O Hf O O O O O Hf Hf Hf O O Hf O O O Hf O Hf O Hf O O O O Hf Hf Hf Hf O Hf O O O Hf O O O O O Hf O Hf O O O O Hf O O O O Hf O O O O O Hf O O O Ta Ta O Sc Sc Ta O Sc O Sc O O O O Sc O O O Ta O O Ta O O Sc O Ta O O O O O O O O", "tags": "000101101000011110101101111000110100010111000001100111101000011001010111222211211122221111112221221122221111221112222112212122111112211121222211111111111111111111111111111111111111", "positions_angstrom": [[9.705, 2.914, 5.082], [5.353, 4.503, 6.493], [2.316, 9.972, 5.607], [5.95, 3.895, 10.406], [0.91, 6.389, 7.423], [10.427, 6.57, 10.808], [7.557, 1.922, 11.932], [0.956, 6.766, 5.823], [2.744, 5.824, 13.862], [6.154, 0.969, 7.688], [7.594, 1.298, 5.52], [10.492, 2.656, 8.232], [0.578, 3.699, 7.137], [7.7, 8.972, 9.682], [4.921, 2.636, 10.79], [1.19, 7.066, 9.866], [2.19, 10.056, 10.001], [9.18, 1.547, 5.859], [3.664, 1.057, 11.593], [6.654, 5.392, 6.114], [0.558, 2.592, 11.755], [3.613, 10.137, 10.836], [1.204, 1.643, 8.61], [7.807, 1.668, 16.705], [7.788, 1.438, 13.471], [5.943, 2.028, 11.894], [10.365, 5.06, 11.299], [7.882, 5.614, 7.119], [3.874, 9.891, 6.143], [2.011, 6.292, 8.608], [-0.037, 7.468, 12.153], [6.477, 6.412, 9.719], [5.508, 2.968, 5.976], [4.275, 6.222, 11.297], [10.183, 0.298, 5.509], [0.75, 9.684, 6.072], [4.953, 0.424, 5.441], [7.736, 7.386, 9.346], [9.308, 1.839, 7.457], [3.192, 5.068, 11.087], [10.117, 10.226, 9.947], [3.633, 3.492, 11.354], [0.666, 5.363, 5.0], [6.073, 1.426, 6.123], [3.725, 6.947, 6.306], [9.153, 5.271, 6.274], [5.13, 4.514, 8.114], [2.513, 5.039, 9.575], [9.944, 3.524, 11.115], [10.303, 4.247, 5.816], [4.221, 5.457, 5.848], [9.872, 3.333, 9.512], [0.955, 0.06, 9.066], [7.94, 0.893, 10.744], [6.304, 4.852, 9.202], [3.804, 10.355, 7.708], [8.454, 3.257, 11.718], [2.442, 7.147, 5.37], [4.506, 8.368, 6.069], [0.769, 9.697, 7.706], [0.193, 8.203, 5.606], [8.646, 9.954, 10.601], [7.986, 8.716, 15.052], [7.91, 7.113, 7.77], [4.909, 0.551, 8.657], [3.572, 8.861, 11.812], [7.689, 4.542, 8.34], [4.543, 1.963, 9.354], [3.37, 6.848, 7.902], [4.954, 10.007, 9.902], [9.051, 6.839, 10.062], [0.793, 10.436, 14.426], [1.982, 6.835, 23.977], [1.974, 2.833, 22.409], [1.982, 5.358, 22.593], [5.48, 1.581, 23.989], [10.795, 9.238, 20.736], [9.768, 1.96, 16.583], [3.732, 5.684, 24.409], [1.819, 2.71, 20.314], [7.25, 6.667, 20.604], [10.697, 3.854, 16.684], [7.229, 4.244, 22.883], [7.232, 0.433, 24.416], [1.978, 1.578, 23.989], [8.978, 10.612, 22.595], [5.041, 1.061, 19.352], [3.614, 9.206, 20.664], [1.793, 9.18, 18.713], [10.552, 6.766, 20.075], [7.247, 5.459, 18.953], [5.729, 2.707, 20.254], [8.98, 6.834, 23.98], [5.476, 8.082, 22.402], [1.98, 10.613, 22.588], [10.89, 5.302, 18.66], [3.729, 2.875, 24.364], [8.975, 2.834, 22.404], [2.256, 5.155, 12.434], [4.867, 7.486, 12.813], [7.232, 8.124, 24.357], [8.979, 1.583, 23.988], [5.481, 10.609, 22.6], [3.73, 4.242, 22.888], [10.811, 4.056, 20.682], [10.359, 10.423, 17.221], [3.731, 3.687, 20.617], [9.01, 9.7, 19.089], [7.23, 9.496, 22.885], [10.729, 9.499, 22.874], [3.699, 10.177, 18.782], [3.801, 5.179, 19.002], [7.481, 1.611, 19.985], [5.48, 6.829, 23.984], [3.724, 8.127, 24.354], [10.722, 2.878, 24.365], [8.976, 8.084, 22.394], [1.943, 7.776, 20.228], [1.988, 3.893, 18.626], [10.731, 5.689, 24.407], [5.479, 5.358, 22.594], [2.181, 1.018, 19.348], [10.73, 8.129, 24.344], [5.435, 7.727, 20.338], [5.476, 2.83, 22.404], [3.728, 9.495, 22.88], [5.424, 6.397, 18.744], [10.114, 1.949, 18.586], [2.141, 6.412, 18.676], [8.284, 7.334, 18.437], [8.86, 8.001, 20.27], [10.731, 0.434, 24.405], [7.23, 5.683, 24.408], [4.265, 9.857, 16.759], [7.124, 9.233, 20.773], [9.083, 2.8, 20.239], [3.725, 0.432, 24.408], [7.31, 4.032, 20.758], [8.979, 5.361, 22.592], [1.982, 8.083, 22.391], [7.227, 2.875, 24.358], [10.728, 4.246, 22.888], [5.681, 7.347, 16.19], [3.875, 4.842, 16.945], [3.695, 6.596, 20.593], [3.619, 0.943, 15.558], [9.197, 5.162, 15.856], [8.716, 9.349, 12.096], [1.545, 8.634, 12.563], [8.943, 8.79, 17.09], [10.856, 10.581, 19.185], [2.953, 2.342, 14.47], [5.438, 5.378, 15.895], [2.176, 10.244, 15.294], [2.315, 3.737, 16.354], [10.636, 1.386, 20.76], [6.967, 7.39, 12.842], [4.419, 5.845, 14.069], [5.21, 9.03, 14.086], [2.231, 2.104, 12.534], [5.372, 9.025, 18.856], [7.518, 5.326, 16.707], [5.572, 0.922, 15.245], [8.646, 7.978, 13.457], [9.006, 4.375, 18.837], [3.18, 1.874, 17.022], [7.056, 2.2, 15.049], [10.174, 6.323, 17.014], [5.696, 3.956, 18.756], [6.912, 10.384, 19.083], [2.656, 7.432, 13.642], [5.847, 9.096, 15.861], [10.516, 1.245, 14.893], [1.937, 5.098, 15.004], [10.55, 9.005, 14.221], [7.202, 9.721, 17.141], [8.761, 3.371, 15.179], [6.006, 3.666, 14.995], [1.442, 0.164, 12.92], [9.126, 6.253, 14.338]]}, "run_times": ["melt and quench of 2 cells with the learned potential PET-MAD, 64 runs (180 atoms): 2,666 to 7,675 s each on 4 vCPUs (AMD EPYC, Intel Xeon).", "r²SCAN relaxation, 128 runs (180 atoms): 144 to 955 s each on 16 vCPUs (AMD EPYC, Intel Xeon).", "HSE06 single point, 4 runs (180 atoms): 532 to 933 s each on 16 vCPUs (AMD EPYC)."]}